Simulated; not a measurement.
{"formula": "C5H13Cl3N2Zn", "space_group": "P2_1", "property": "effective masses", "method": {"name": "r²SCAN+rVV10 without spin–orbit coupling or phonons, as the bare bands' conductivity masses, averaged over each edge's carriers at 300 K", "program": "The DFT code and BoltzTraP2 26.3.1"}, "notes": ["A carrier's mass is the harmonic mean over directions.", "The distance to the next band is the least at one k-point, among the states within 0.1 eV of the edge.", "Coordinates of k are in the reciprocal axes of the conventional cell.", "The remaining notes are on the crystal's structure and ground state.", "In a crystal of molecules, the gap in r²SCAN+rVV10 was typically 35 to 45% narrower than by G₀W₀ in our tests."], "caution": "Some of these results are doubtful; see the notes after them.", "values": {"electron_mass_mₑ": 1.2, "electron_masses_by_direction_mₑ": {"at 6° from [10−1]": 1.0, "along b": 1.2, "at 14° from [101]": 1.3}, "electron_density_of_states_mass_mₑ": 1.2, "effective_density_of_conduction_states_at_300_K_per_cm3": 3.2e+19, "conduction_bottom_at": "Γ", "distance_to_the_next_conduction_band_eV": 0.67, "hole_mass_mₑ": 7.9, "hole_masses_by_direction_mₑ": {"along b": 3.8, "at 20° from a": 14, "at 5° from [101]": 22}, "hole_density_of_states_mass_mₑ": 7.3, "effective_density_of_valence_states_at_300_K_per_cm3": 5e+20, "valence_top_at": "zone-boundary point k = (0.5, 0, 0)", "distance_to_the_next_valence_band_eV": 0.0}, "structure": {"cell": {"a": 6.861, "b": 7.991, "c": 9.605, "beta": 105.01}, "sites": [["N", "2a", 0.1207, 0, 0.2343], ["N", "2a", 0.3206, 0.3175, 0.3025], ["H", "2a", 0.0366, 0.5711, 0.6137], ["H", "2a", 0.0062, 0.3313, 0.2539], ["H", "2a", 0.0065, 0.0375, 0.1483], ["H", "2a", 0.1309, 0.3504, 0.4405], ["H", "2a", 0.227, 0.0529, 0.4547], ["H", "2a", 0.214, 0.265, 0.0842], ["H", "2a", 0.3138, 0.967, 0.0989], ["H", "2a", 0.3273, 0.4431, 0.2808], ["H", "2a", 0.3367, 0.7079, 0.7765], ["H", "2a", 0.4421, 0.2895, 0.3887], ["H", "2a", 0.4368, 0.9875, 0.2835], ["H", "2a", 0.4588, 0.7066, 0.9634], ["H", "2a", 0.4396, 0.8956, 0.8649], ["Zn", "2a", 0.065, 0.7526, 0.2597], ["C", "2a", 0.1078, 0.0964, 0.3628], ["C", "2a", 0.1277, 0.2825, 0.3417], ["C", "2a", 0.3125, 0.0354, 0.197], ["C", "2a", 0.3391, 0.2209, 0.1717], ["C", "2a", 0.4614, 0.7604, 0.8598], ["Cl", "2a", 0.1532, 0.6129, 0.081], ["Cl", "2a", 0.2541, 0.2257, 0.7356], ["Cl", "2a", 0.2978, 0.6763, 0.4658]], "relaxed_in": "r²SCAN+rVV10", "starting_structure": "a measured one from the Crystallography Open Database"}, "ground_state": {"method": "r²SCAN+rVV10", "program": "dft", "energy_above_hull_meV_per_atom": 85, "magnetic_order": "none"}, "notes_on_the_results": {"notes": ["The remaining notes are on the crystal's structure and ground state.", "Its volume ends 5% smaller than in the measured structure from which it began. The calculation leaves out thermal and zero-point expansion."], "on_the_method": {"known_error": "We have no test on crystals of molecules or on bands as narrow as its holes', whose masses depend strongly on the functional, and whose real carriers often hop as small polarons."}}, "run_times": {"this_property": ["r²SCAN+rVV10 single point with band energies, 5 runs (48 atoms, 24 k-points): from 22 s (bands at 91 k-points) to 3.0 min (bands at 320 k-points) on 16 vCPUs, summing to 7.3 min.", "BoltzTraP2, band interpolation and Boltzmann transport (48 atoms, 8 bands, 350 irreducible k-points): 5 s on 4 vCPUs (AMD EPYC).", "Together these used 2.0 vCPU-hours."]}}